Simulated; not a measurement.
{"formula": "C4H12N6O4S2", "space_group": "C2/c", "property": "electric field gradients and quadrupole couplings", "method": {"name": "r²SCAN+rVV10", "program": "dft", "known_error": "In our tests on 74 crystals, 83 quadrupole couplings of various elements lay typically 10% from the measured ones, and within 25% four times in five, though small ones can be far off."}, "notes": ["The gradients are for atoms at rest. Vzz is the tensor's principal value of largest size. A coupling is the size of eQVzz/h, for the isotope's tabulated quadrupole moment Q (Stone, IAEA, INDC(NDS)-0833, 2021). A site's number counts its element's sites in the structure's order.", "Our tests had no ²H, and no ¹⁴N in a molecule. Where water or a CH₃, NH₃ or NH₄ group turns, a measured coupling is an average, and can be far smaller.", "The remaining notes are on the crystal's structure and ground state.", "In a crystal of molecules, the gap in r²SCAN+rVV10 was typically 35 to 45% narrower than by G₀W₀ in our tests."], "caution": "Some of these results are doubtful; see the notes after them.", "structure": {"cell": {"a": 19.593, "b": 6.39, "c": 9.219, "beta": 113.18}, "sites": [["C", "8f", 0.0096, 0.2503, 0.1828], ["C", "8f", 0.0638, 0.2382, 0.9912], ["H", "8f", 0.0774, 0.2354, 0.7869], ["H", "8f", 0.1369, 0.3335, 0.5555], ["H", "8f", 0.1584, 0.1774, 0.9587], ["H", "8f", 0.2114, 0.2139, 0.6062], ["H", "8f", 0.2249, 0.4273, 0.81], ["H", "8f", 0.2247, 0.4913, 0.474], ["O", "8f", 0.1909, 0.3543, 0.6103], ["O", "8f", 0.2436, 0.0256, 0.0826], ["N", "8f", 0.0096, 0.2549, 0.5718], ["N", "8f", 0.0391, 0.2627, 0.4624], ["N", "8f", 0.1056, 0.2343, 0.9074], ["S", "8f", 0.1006, 0.2298, 0.1974]], "relaxed_in": "r²SCAN+rVV10", "starting_structure": "a measured one from the Crystallography Open Database"}, "values": {"sites": {"C1": {"Vzz_1e21_V_per_m2": -1.52, "asymmetry": 0.99}, "C2": {"Vzz_1e21_V_per_m2": -1.96, "asymmetry": 0.46}, "H1": {"Vzz_1e21_V_per_m2": 2.83, "asymmetry": 0.2, "isotope": "2H", "quadrupole_coupling_size_MHz": 0.196, "highest_NQR_line_MHz": 0.156}, "H2": {"Vzz_1e21_V_per_m2": 3.23, "asymmetry": 0.1, "isotope": "2H", "quadrupole_coupling_size_MHz": 0.223, "highest_NQR_line_MHz": 0.173}, "H3": {"Vzz_1e21_V_per_m2": 3.05, "asymmetry": 0.2, "isotope": "2H", "quadrupole_coupling_size_MHz": 0.211, "highest_NQR_line_MHz": 0.169}, "H4": {"Vzz_1e21_V_per_m2": 3.02, "asymmetry": 0.11, "isotope": "2H", "quadrupole_coupling_size_MHz": 0.209, "highest_NQR_line_MHz": 0.163}, "H5": {"Vzz_1e21_V_per_m2": 3.2, "asymmetry": 0.11, "isotope": "2H", "quadrupole_coupling_size_MHz": 0.221, "highest_NQR_line_MHz": 0.172}, "H6": {"Vzz_1e21_V_per_m2": 3.44, "asymmetry": 0.1, "isotope": "2H", "quadrupole_coupling_size_MHz": 0.238, "highest_NQR_line_MHz": 0.184}, "O1": {"Vzz_1e21_V_per_m2": -11.2, "asymmetry": 0.9, "isotope": "17O", "quadrupole_coupling_size_MHz": 6.95, "highest_NQR_line_MHz": 1.87}, "O2": {"Vzz_1e21_V_per_m2": -12.2, "asymmetry": 0.92, "isotope": "17O", "quadrupole_coupling_size_MHz": 7.52, "highest_NQR_line_MHz": 2.01}, "N1": {"Vzz_1e21_V_per_m2": 7.74, "asymmetry": 0.67, "Vzz_axis": "at 43° to its shortest bond (to C)", "isotope": "14N", "quadrupole_coupling_size_MHz": 3.82, "highest_NQR_line_MHz": 3.51}, "N2": {"Vzz_1e21_V_per_m2": -8.11, "asymmetry": 0.49, "Vzz_axis": "at 47° to its shortest bond (to C)", "isotope": "14N", "quadrupole_coupling_size_MHz": 4.01, "highest_NQR_line_MHz": 3.5}, "N3": {"Vzz_1e21_V_per_m2": -7.14, "asymmetry": 0.51, "Vzz_axis": "at 84° to the line to its nearest atom, an H", "isotope": "14N", "quadrupole_coupling_size_MHz": 3.53, "highest_NQR_line_MHz": 3.1}, "S": {"Vzz_1e21_V_per_m2": 16.7, "asymmetry": 0.94, "isotope": "33S", "quadrupole_coupling_size_MHz": 28.1, "highest_NQR_line_MHz": 16.0}}}, "ground_state": {"method": "r²SCAN+rVV10", "program": "dft", "energy_above_hull_meV_per_atom": 149, "magnetic_order": "none"}, "notes_on_the_results": {"notes": ["By Löwdin's projections, N1's p orbital along the axis of Vzz holds 1.00 electrons, and the two across it 1.42 each on average; N2's p orbital along the axis of Vzz holds 1.51 electrons, and the two across it 1.13 each on average; N3's p orbital along the axis of Vzz holds 1.64 electrons, and the two across it 1.29 each on average. These counts move charge from anions to cations, so they compare only between sites with like neighbours, and to about 0.03 electron. In our tests such counts followed large changes of a gradient, but not always those of about 10%.", "Where the asymmetry is near 1, Vzz's sign and axis say little.", "The remaining notes are on the crystal's structure and ground state.", "Its volume ends 8% smaller than in the measured structure from which it began. The calculation leaves out thermal and zero-point expansion."]}, "run_times": {"this_property": ["r²SCAN+rVV10 single point with electric field gradients (56 atoms, 80 k-points): 28 s on 16 vCPUs (Intel Xeon).", "r²SCAN+rVV10 single point (56 atoms, 80 k-points): 43 s on 16 vCPUs (Intel Xeon).", "Together these used 19 vCPU-minutes."]}}